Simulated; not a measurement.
{"formula": "Cu3MoO3F3", "space_group": "R3", "property": "elastic stiffness", "method": {"name": "r²SCAN, from the stresses under strains of about 1% with the atoms relaxed, at 0 K", "program": "dft", "known_error": "In our tests of r²SCAN on semiconductors and insulators without moments, the bulk modulus was typically 6% from the measured one (167 crystals), and the shear modulus 4%, mostly too high (57)."}, "notes": ["The constants are the independent ones, in Voigt's notation, with x along a and y in the plane of a and b.", "The remaining notes are on the crystal's structure and ground state.", "r²SCAN binds monovalent Cu in oxides too weakly against divalent Cu and the metal, by about 0.1 eV for each Cu atom in our test against measurement. So it makes Cu₂O unstable against CuO and Cu, though the real one is stable.", "r²SCAN puts Cu's and Ag's filled d levels too high, so such a compound's gap is typically 0.8 to 1.5 eV too narrow, and can close."], "caution": "The crystal's structure or ground state is in some doubt; see the notes after the results.", "values": {"bulk_modulus_GPa": null, "shear_modulus_GPa": null, "young_modulus_GPa": null, "poisson_ratio": null, "elastically_stable": false, "elastic_constants_GPa": {"C11": 123, "C12": 119, "C13": 33.5, "C33": 61.0, "C44": 1.6, "C14": -0.3, "C15": 7.6}, "density_g_per_cm3": 5.44}, "structure": {"cell": {"a": 5.451, "c": 13.937}, "sites": [["Cu", "3a", 0, 0, 0], ["Cu", "3a", 0, 0, 0.1985], ["Cu", "3a", 0, 0, 0.5399], ["Mo", "3a", 0, 0, 0.7918], ["O", "9b", 0.0012, 0.2963, 0.8528], ["F", "9b", 0.0564, 0.6672, 0.358]], "relaxed_in": "r²SCAN", "starting_structure": "a calculated one from the Open Quantum Materials Database"}, "ground_state": {"method": "r²SCAN", "program": "dft", "energy_above_hull_meV_per_atom": 93, "magnetic_order": "none"}, "notes_on_the_results": {"notes": ["The crystal is mechanically unstable, and has no moduli: a strain in the proportions ε₄ = ε₆ = 1 lowers its energy.", "The remaining notes are on the crystal's structure and ground state.", "The crystal's relaxation moved far from the starting structure."]}, "run_times": {"this_property": ["r²SCAN relaxation in a fixed cell for the elastic constants, 5 runs (10 atoms, 432 k-points): from 12 s (2 steps) to 73 s (5 steps) on 16 vCPUs, summing to 3.9 min.", "r²SCAN single point for the elastic constants (10 atoms, 432 k-points): 29 s on 4 vCPUs (Intel Xeon).", "Together these used 64 vCPU-minutes."]}}